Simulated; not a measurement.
{"formula": "Pd2RuF8", "space_group": "C2/m", "property": "refractive index and optical absorption", "method": {"name": "r²SCAN by independent particles, moved to HSE06's gap, without excitons, local fields, phonons or spin–orbit coupling", "program": "dft", "known_error": "We have no test on magnets, and in our tests on 54 other crystals with direct gaps over 1.2 eV, it missed the refractive index measured below the gap by 3% on average."}, "notes": ["The onsets share the error of HSE06's gap. In our one test on a magnet of a 4d or 5d metal HSE06's gap was about 2 eV wider than the measured one, and in 44 magnetic insulators of 3d metals it missed by 0.7 eV on average.", "The remaining notes are on the crystal's structure and ground state.", "r²SCAN can choose the wrong magnetic order, or give one to a crystal that really has none."], "caution": "Some of these results are doubtful; see the notes after them.", "values": {"refractive_index_at_long_wavelengths": 2.0, "electronic_permittivity": 3.99, "refractive_index_at_589_nm": 2.16, "refractive_index_at_589_nm_by_polarisation": {"at 26° from a": 2.01, "at 21° from c": 2.16, "along b": 2.29}, "birefringence_at_long_wavelengths": 0.15, "birefringence_at_589_nm": 0.277, "abbe_number": null, "onset_of_direct_absorption_at_1_per_μm_eV": 2.84, "onset_above_band_gap_eV": 0.37, "onset_of_direct_absorption_at_10_per_μm_eV": 3.05, "direct_absorption_at_589_nm_per_μm": 0, "efficiency_of_an_ideal_solar_cell_0.5_μm_thick_by_direct_absorption_percent": 7.9}, "structure": {"cell": {"a": 9.386, "b": 7.006, "c": 4.427, "beta": 94.41}, "sites": [["Pd", "4i", 0.3752, 0, 0.7544], ["Ru", "2a", 0, 0, 0], ["F", "4i", 0.1426, 0, 0.7249], ["F", "4i", 0.3957, 0, 0.2553], ["F", "8j", 0.1128, 0.193, 0.227]], "relaxed_in": "r²SCAN", "starting_structure": "a calculated one from the Alexandria database"}, "ground_state": {"method": "r²SCAN", "program": "dft", "energy_above_hull_meV_per_atom": 42, "magnetic_order": "antiferromagnetic"}, "notes_on_the_results": {"notes": ["Every transition is moved up by 1.82 eV, which makes the least direct gap 2.52 eV, as in HSE06. The band gap in HSE06 is 2.48 eV, and without phonons nothing is absorbed between the two.", "The transition across r²SCAN's least direct gap is forbidden or nearly so: its Kane energy 2|p|²/m is under 0.01 eV. No transition at that point up to 3.0 eV higher has a mean Kane energy of 1 eV.", "Direct absorption that is under 1 per μm, but can still matter in a thick piece, begins at the least direct gap of 2.52 eV.", "Some polarisation reaches 1 per μm at 2.59 eV, and at 3.07 eV all of them do, a spread of 0.48 eV. The first polarisation lies along b and the last at 34° from c, 90° apart. In between, the strongest absorption falls back to 1.2 per μm, at 2.82 eV.", "Up to 10 eV, the mean ε₂, smoothed by 0.1 eV, has 5 peaks, of which the lowest in energy and the most prominent are 4.9 at 3.2 eV, 5.2 at 4.2 eV, 2.4 at 5.4 eV and 2.5 at 6.8 eV.", "The mean index rises by 0.2058 from 656 to 486 nm, for an Abbe number of 5.6, which doesn't count, since the crystal absorbs at or near those wavelengths.", "Sunlight (AM1.5G) offers 6.5 mA/cm² above the band gap of 2.48 eV, of which a film 500 nm thick on a mirror, with no reflection at its front, absorbs 4.0. With only the radiative loss of a perfect absorber with that gap, a film's efficiency would be 7.9%. That is as uncertain as the absorption near the edge.", "The shift exceeds the gap that it corrects, so the strength of the absorption near the edge is uncertain. Where that absorption is strong, the index is uncertain too, even at long wavelengths. In a magnet one shift for all transitions is crude, and those within an ion's own shell, which colour many such crystals, are missing.", "The remaining notes are on the crystal's structure and ground state.", "Without a U, the gap in r²SCAN of a compound with moments on an open d shell can be several times too narrow.", "The ground state leaves out spin–orbit coupling, which is strong on Ru, and can change or remove the moments, and with them the order and any gap."]}, "run_times": {"this_property": ["HSE06 single point with band energies (22 atoms, 3×3×3 k-mesh, bands at 7 k-points, spin-polarised): 76 s on 16 vCPUs (AMD EPYC).", "r²SCAN single point with independent-particle optics (22 atoms, 144 k-points, 72-point k-mesh for the optics, 202 bands, k·p interpolation between the k-points, spin-polarised): 75 s on 16 vCPUs (AMD EPYC).", "r²SCAN single point with independent-particle optics (22 atoms, 144 k-points, 1 k-point for the optics, 59 empty bands, spin-polarised): 58 s on 16 vCPUs (AMD EPYC).", "Together these used 56 vCPU-minutes."]}}